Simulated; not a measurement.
{"formula": "SnBS3", "space_group": "P2_1/c", "property": "large polarons", "method": {"name": "r²SCAN+rVV10, by Fröhlich's model and Feynman's solution of it, from the band masses, the Born charges and the vibrations at Γ, with the response to a field in r²SCAN", "program": "dft", "known_error": "In our tests on six simple semiconductors and halides, the electrons' coupling lay within 20% of the value that follows from measurements in five (listed by Devreese, arXiv:cond-mat/0004497) and was half of it in CuCl (whose measured phonon we took from memory), and holes, edges of d or f bands and compounds of Pb, Bi or Po weren't tested."}, "notes": ["Spin–orbit coupling is left out. Where an edge is made of the levels of Sn, other than s levels, it can change that carrier's mass severalfold, and the other values change with the mass.", "Masses are in electron masses, at the polar phonons' energy from each band edge, and α is the Fröhlich coupling. The model leaves out short-range forces, which can trap a carrier whatever its α.", "Here k is in the reciprocal vectors of the cell that is given.", "The remaining notes are on the crystal's structure and ground state.", "The gap in r²SCAN+rVV10 is typically 20 to 30% too narrow, by our tests."], "structure": {"cell": {"a": 7.852, "b": 6.329, "c": 10.783, "beta": 128.55}, "sites": [["Sn", "4e", 0.1361, 0.2428, 0.2015], ["B", "4e", 0.41, 0.6543, 0.4139], ["S", "4e", 0.1252, 0.6773, 0.219], ["S", "4e", 0.4109, 0.0982, 0.5186], ["S", "4e", 0.4252, 0.5637, 0.5926]], "relaxed_in": "r²SCAN+rVV10", "starting_structure": "a calculated one from the Alexandria database"}, "values": {"electron_frohlich_coupling": 2.01, "electron_polaron_binding_meV": 43, "electron_polaron_mass_m_e": 0.88, "hole_frohlich_coupling": null, "hole_polaron_binding_meV": null, "hole_polaron_mass_m_e": null, "mean_longitudinal_polar_phonon_meV": 21}, "ground_state": {"method": "r²SCAN+rVV10", "program": "dft", "energy_above_hull_meV_per_atom": 114, "magnetic_order": "none"}, "notes_on_the_results": {"notes": ["ε∞ is 7.18 and ε₀ is 18.6, and 1/ε∞ − 1/ε₀, as a mean over directions, is 0.0838. The longitudinal polar modes that screen most lie between 12 and 38 meV. One mean stands for them only roughly.", "Electrons, at a point near k = (0.48, 0.47, 0.03): the conductivity mass is 0.55, and α uses ⟨√m⟩² = 0.81. Summed over the polar modes, α is 2.01, and with a mean phonon of 21 meV the length √(ħ/2mω) is 15.1 Å. The polaron is bound by 42.9 meV, and its mass is 0.88. With the band's anisotropy, the coupling adds to the polaron's mass, to first order, as α = 2.43 would in a round band. By direction and band, the masses run from about 0.39 to 3.1 or more, so one mass stands for them only roughly.", "Holes, at a point near k = (0.37, 0.37, −0.67): the conductivity mass is 1.4, and α uses ⟨√m⟩² = 1.4. Summed over the polar modes, α is 2.58, and with a mean phonon of 21 meV the length √(ħ/2mω) is 11.5 Å. The polaron is bound by 56.7 meV, and its mass is 2.5. With the band's anisotropy, the coupling adds to the polaron's mass, to first order, as α = 2.86 would in a round band. By direction and band, the masses run from about 0.74 to 2.5 or more, so one mass stands for them only roughly. None of these numbers for the holes counts as a value, since in r²SCAN+rVV10 another valley, or a flat stretch of the band, lies within 0.05 eV of their edge, and the model leaves that out.", "Each band within 0.12 eV of an edge is calculated out to 0.4 Å⁻¹ from it, and interpolated smoothly between the calculated directions. The conductivity mass is from the carriers' mean squared speed in those bands, by Boltzmann's weights. Their kT is set to two fifths of the phonons' energy, so that a parabolic band's current would be carried at that energy.", "For the coupling and the range of masses, a band is taken as a parabola in each direction, which understates α and the polaron's mass where it flattens further out. Where it doesn't reach the phonons' energy, the parabola is fitted where it comes nearest to that, and is rough. In the coupling, a split-off band counts by its Boltzmann factor at 300 K, or is left out if it's over 0.04 eV away and flat in some direction. A polaron's mass is the conductivity mass times the factor that Feynman's whole solution gives for the ellipsoid that best fits its band."]}, "run_times": {"this_property": ["r²SCAN+rVV10 finite-difference Γ-point phonons with their ground state (20 atoms, 48 k-points): 4.1 min on 16 vCPUs (Intel Xeon).", "r²SCAN DFPT permittivity and Born charges with their ground state (20 atoms, 48 k-points, further k-points of its own for the field's response): 49 s on 16 vCPUs (Intel Xeon).", "r²SCAN+rVV10 single point with band energies, 2 runs (20 atoms, 24 k-points, bands at 393 k-points): 32 to 46 s each on 16 vCPUs (Intel Xeon).", "r²SCAN+rVV10 single point with band energies, 6 runs (20 atoms, 24 k-points): from 11 s (bands at 1 k-point) to 19 s (bands at 5 k-points) on 4 vCPUs (Intel Xeon), summing to 82 s.", "Together these used 1.7 vCPU-hours."]}}